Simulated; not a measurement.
{"formula": "Ce2CuGe6", "space_group": "Amm2", "property": "orbital make-up of the electronic states", "method": {"name": "r²SCAN, with Löwdin's projections of the states", "program": "our DFT code", "known_error": "In our tests on 61 crystals, our DFT code and VASP agreed within 0.05 eV on a centre and 1 point on a share nine times in ten, but another choice of orbitals often changes a share by 10 to 60% of itself, and typically moves a centre by 0.1 eV, or by 0.3 for an early metal's d and 0.7 for a metal's p."}, "notes": ["Our DFT code projects the states on free atoms' orbitals, made orthogonal by Löwdin's method, and our own script averages over energy, so counts and shares are approximate.", "A shell's centre is the mean energy of the middle 80% of its filled states, over all its element's atoms, and its marks are the means around their 10% and 90% points. Its count includes its share of the bonds, so a formally empty shell has one too.", "Energies are from the Fermi level, and states are counted down to −12 eV, or −17 for Ce 5d, Ge 4s and Ge 4p. A shell may have gaps between its marks, so its centre is a mean and needn't be a level. Weight in a distant band can pull a mark far out, and the centre too.", "Densities of states are of both spins, and are converged to about 5%, except beside narrow peaks and in dips. Those at the Fermi level are averaged over about 0.1 eV, so beside a steep edge they take in its tail.", "The rest of the states lies in shells that aren't named, such as most elements' outer s, or in no orbital, as between the atoms. Most metals' empty p shells aren't projected on, so their neighbours' counts and shares take in part of that weight.", "The d shell of Ce is wide enough to take in part of the neighbours' states, so its weight in the filled states and at the Fermi level can be too high.", "These states are calculated without spin–orbit coupling, which would split Ce 4f.", "The remaining notes are on the crystal's structure and ground state.", "A real form can lie above another if it is made at high pressure or temperature. DFT can also misrank two forms, as r²SCAN puts rutile above anatase, and hcp Co above bcc.", "r²SCAN leaves the 4f electron of trivalent Ce at the Fermi level, which can make an insulator a metal. A partly filled 4f shell has several states in r²SCAN, and a calculation can end in one that is up to 0.1 eV per atom above the lowest.", "r²SCAN can give a metal moments that are too large, or that the real one lacks, and can choose the wrong order."], "caution": "The crystal's structure or ground state is in some doubt; see the notes after the results.", "values": {"filled_shells": {"Ce 5d": {"electrons_per_atom": 2.4, "centre_eV": -2.72, "lower_mark_eV": -8.3, "upper_mark_eV": -0.6}, "Ce 4f": {"electrons_per_atom": 1.1, "centre_eV": -0.4, "lower_mark_eV": -1.9, "upper_mark_eV": -0.1}, "Cu 3d": {"electrons_per_atom": 9.6, "centre_eV": -4.09, "lower_mark_eV": -5.0, "upper_mark_eV": -2.8}, "Ge 4s": {"electrons_per_atom": 1.4, "centre_eV": -8.52, "lower_mark_eV": -11.1, "upper_mark_eV": -4.0}, "Ge 4p": {"electrons_per_atom": 2.6, "centre_eV": -3.09, "lower_mark_eV": -7.9, "upper_mark_eV": -1.0}}, "states_at_the_fermi_level_per_eV_per_atom": 0.5, "mean_states_per_eV_per_atom_in_ranges_from_the_fermi_level": {"−1.5 to 0 eV": 0.54, "−0.3 to 0 eV": 0.74, "0 to 0.3 eV": 0.41, "0 to 1.5 eV": 1.48}, "shares_at_the_fermi_level_percent": {"Ce 4f": 48, "Ge 4p": 29, "Ce 5d": 16, "Ge 4s": 4, "Cu 3d": 2, "the rest": 2}, "states_at_the_fermi_level_per_eV_per_atom_of_its_element": {"Ce 5d": 0.35, "Ce 4f": 1.07, "Cu 3d": 0.072, "Ge 4s": 0.028, "Ge 4p": 0.21}}, "structure": {"cell": {"a": 4.19, "b": 4.101, "c": 21.709}, "sites": [["Ce", "2a", 0, 0, 0], ["Ce", "2a", 0, 0, 0.3317], ["Cu", "2b", 0.5, 0, 0.5562], ["Ge", "2a", 0, 0, 0.6133], ["Ge", "2a", 0, 0, 0.7262], ["Ge", "2b", 0.5, 0, 0.1137], ["Ge", "2b", 0.5, 0, 0.2272], ["Ge", "2b", 0.5, 0, 0.4469], ["Ge", "2b", 0.5, 0, 0.8791]], "relaxed_in": "r²SCAN", "starting_structure": "a calculated one from the Materials Project"}, "ground_state": {"method": "r²SCAN", "program": "our DFT code", "energy_above_hull_meV_per_atom": 61, "magnetic_order": "ferrimagnetic", "kind_of_order_is_decided_in_this_method": false}, "notes_on_the_results": {"notes": ["Within 1.5 eV of the Fermi level the density of states, per eV and atom and averaged over about 0.1 eV, is highest (3.79) at the upper end of that range. Within 1.5 eV of the Fermi level it is lowest (0.35) at −0.60 eV.", "The remaining notes are on the crystal's structure and ground state.", "The crystal lies 61 meV per atom above another structure of this formula, one built by analogy with a form of Dy₂PdGe₆, in space group Cmce, which is not calculated here and has only an estimate. Such an estimate is often off by about 5 meV per atom. The estimate rests on a stored DFT result in our DFT code's r²SCAN.", "The magnetic order is undecided, since the lowest states are too close to rank with confidence.", "In its magnetic order, a distortion shifts atoms by up to 0.01 Å, which is averaged out in the structure that is given."]}, "run_times": {"this_property": ["Our DFT code, r²SCAN single point with density of states, with its SCF unconverged, 2 runs (18 atoms, 864-point k-mesh for the density of states, spin-polarised): 9.8 min (144 k-points) and 22 min (405 k-points) on 16 vCPUs (AMD EPYC).", "Our DFT code, r²SCAN single point with density of states, 2 runs (18 atoms, 864-point k-mesh for the density of states, spin-polarised): 17 min (144 k-points) and 19 min (405 k-points) on 32 vCPUs (AMD EPYC).", "Together these used 28 vCPU-hours."]}}